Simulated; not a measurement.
{"formula": "TlVSbI6", "space_group": "P312", "property": "Bader charges", "method": {"name": "r²SCAN+U+rVV10 (U = 1 eV on V), with Bader's analysis of the density", "program": "our DFT code", "known_error": "In our tests on over 100 crystals, our DFT code's and VASP's mean charges of an element differed by 0.01 e in the median, and by about 0.3 e at most, in perchlorates, where our DFT code's match a calculation with all the electrons."}, "notes": ["A Bader charge is not an oxidation state: in a salt it's usually smaller, and in an alloy it also counts how the atoms share the space.", "Our own script averages the atoms' charges, and gives any maximum of the density on a bond between two like atoms of a non-metal or metalloid to those atoms.", "The values leave out spin–orbit coupling.", "The remaining notes are on the crystal's structure and ground state.", "In our tests on five chlorides and bromides, the gap in r²SCAN with a U was up to 1.5 eV too narrow.", "With spin–orbit coupling a gap in r²SCAN+U+rVV10 is usually too narrow, so it needn't be nearer the real one than the gap without.", "r²SCAN+U+rVV10 can choose the wrong magnetic order, or give one to a crystal that really has none."], "caution": "The crystal's structure or ground state is in some doubt; see the notes after the results.", "values": {"mean_charges_e": {"Tl": 0.62, "V": 1.23, "Sb": 1.06, "I": -0.49}, "mean_basin_volumes_Å3": {"Tl": 33.0, "V": 13.6, "Sb": 23.2, "I": 48.4}}, "structure": {"cell": {"a": 7.562, "c": 7.386}, "sites": [["Tl", "1a", 0, 0, 0], ["V", "1d", "1/3", "2/3", 0.5], ["Sb", "1f", "2/3", "1/3", 0.5], ["I", "6l", 0.0159, 0.374, 0.7301]], "relaxed_in": "r²SCAN+U+rVV10 (U = 1 eV on V)", "starting_structure": "a calculated one from the Alexandria database"}, "ground_state": {"method": "r²SCAN+U+rVV10", "program": "our DFT code", "energy_above_hull_meV_per_atom": 48, "magnetic_order": "antiferromagnetic"}, "notes_on_the_results": {"notes": ["The remaining notes are on the crystal's structure and ground state.", "The spins lie 7.4 Å or more apart and hardly couple, so they would be paramagnetic at all but the lowest temperatures.", "The ground state's band edges weren't searched for again with spin–orbit coupling, so its gap with that may be too wide."]}, "run_times": {"this_property": ["Our DFT code, r²SCAN+U+rVV10 single point with Bader charges (18 atoms, 96 k-points, spin-polarised): 1.8 min on 16 vCPUs (Intel Xeon)."]}}